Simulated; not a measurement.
{"formula": "CsAuPSeS2", "space_group": "C2/m", "property": "band gap", "method": {"name": "HSE06, without phonons or spin–orbit coupling, but for the values that name the coupling", "program": "dft", "known_error": "In our tests on 150 semiconductors to which it gave 1 to 4 eV, HSE06 missed the measured gap by 0.3 eV on average, and was up to about 1 eV too narrow in ionic ones."}, "notes": ["The change that spin–orbit coupling makes to the gap is from HSE06 made self-consistent with it.", "In our tests on 16 gaps under 4 eV, HSE06 with the coupling was 0.2 eV narrower than measured on average, and it can be 1 eV narrower in an ionic crystal.", "Coordinates of k are in the reciprocal axes of the conventional cell."], "structure": {"cell": {"a": 12.534, "b": 7.245, "c": 7.954, "beta": 112.33}, "sites": [["Cs", "4i", 0.2057, 0, 0.7169], ["Au", "4g", 0, 0.2635, 0], ["P", "4i", 0.4681, 0, 0.346], ["Se", "4i", 0.284, 0, 0.2232], ["S", "8j", 0.0485, 0.262, 0.3088]], "relaxed_in": "r²SCAN+rVV10", "starting_structure": "a calculated one from the Open Quantum Materials Database"}, "values": {"band_gap_eV": 2.38, "gap_type": "direct", "valence_top_at": "zone-boundary point k = (0, 0, 0.5)", "conduction_bottom_at": "zone-boundary point k = (0, 0, 0.5)", "least_direct_gap_eV": 2.38, "band_gap_with_spin_orbit_eV": 2.3, "least_direct_gap_with_spin_orbit_eV": 2.3}, "ground_state": {"method": "r²SCAN+rVV10", "program": "dft", "energy_above_hull_meV_per_atom": 2, "band_gap_eV": 1.76, "band_gap_with_spin_orbit_eV": 1.69, "magnetic_order": "none"}, "run_times": {"this_property": ["HSE06 single point with band energies, 2 runs (12 atoms): 13 s (12 k-points, bands at 1 k-point) and 24 s (30 k-points, bands at 3 k-points) on 16 vCPUs (Intel Xeon).", "HSE06+SOC single point with band energies (12 atoms, 12 k-points, bands at 1 k-point): 58 s on 16 vCPUs (Intel Xeon).", "Together these used 25 vCPU-minutes."]}}